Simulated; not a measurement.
{"formula": "Sr2ZnBiAs", "space_group": "P2_1/m", "property": "lattice thermal conductivity", "of": {"temperature_K": 600}, "method": {"name": "the phonons' Boltzmann equation with three-phonon, four-phonon and isotope scattering, and wave-like tunnelling between branches, on forces from r²SCAN+rVV10", "program": "The DFT code, phono3py 4.13 and FourPhonon 1.3, with our own scripts for the force constants", "known_error": "In our tests near 300 K, some in PBEsol, crystals that were too anharmonic for this method or had imaginary modes came out at 0.3 to 4 times the measured value."}, "notes": ["The crystal is taken as perfectly ordered, and any mixing of its elements on one kind of site, as in a solid solution, would usually lower the conductivity, and greatly if their masses differ widely.", "An element's sites are numbered in the order in which the structure lists them.", "Wavevectors q are in the reciprocal axes of the conventional cell.", "The vibrations are calculated without spin–orbit coupling, which can shift them with such heavy atoms.", "The remaining notes are on the crystal's structure and ground state.", "Without spin–orbit coupling, the gap in r²SCAN+rVV10 of a compound of Pb, Bi or Po can be far wider than the real one, as it is in PbTe and Bi₂Te₃.", "With spin–orbit coupling a gap in r²SCAN+rVV10 is usually too narrow, so it needn't be nearer the real one than the gap without."], "caution": "Some of these results are doubtful; see the notes after them.", "structure": {"cell": {"a": 7.661, "b": 4.526, "c": 9.464, "beta": 106.24}, "sites": [["Sr", "2e", 0.1942, 0.25, 0.3977], ["Sr", "2e", 0.231, 0.25, 0.9727], ["Zn", "2e", 0.5136, 0.25, 0.7357], ["Bi", "2e", 0.6953, 0.25, 0.302], ["As", "2e", 0.8309, 0.25, 0.823]], "relaxed_in": "r²SCAN+rVV10", "starting_structure": "a calculated one from the Alexandria database"}, "values": {"conductivity_W_per_m_K": null}, "ground_state": {"method": "r²SCAN+rVV10", "program": "dft", "energy_above_hull_meV_per_atom": 29, "magnetic_order": "none"}, "notes_on_the_results": {"notes": ["The conductivity isn't settled, since in displacements as large as thermal motion's at 600 K the cubic forces are 30.4% of the harmonic ones, and we trust force constants of the lattice at rest only up to 30%. Its phonons' widths are on average 4.7% of their frequencies. The fitted force constants give no imaginary phonon.", "The solution itself came to 0.74 W/(m K), as a mean over directions. That and the figures below may be far off, and count as no values. In our tests, crystals that were too anharmonic mostly came out at 0.4 to 0.9 times their measured conductivities, but CuI at 4 times. The force constants were fitted to the forces in 142 randomly displaced supercells, with Born charges found by perturbation theory with r²SCAN.", "By direction, the solution came to 0.53 W/(m K) along a, 1.18 along b and 0.48 along c, and its principal values are 0.48, 0.55 and 1.18. The lowest lies 15° from c.", "The heat capacity is 1.30 MJ/(m³ K). In displacements as large as classical thermal motion's, the cubic forces are 30% of the harmonic ones. The strongest bonds set that figure, which says little of a loosely held atom. Over all the modes, most of which carry little heat, the phonons' widths are on average 4.7% of their frequencies. Four-phonon collisions make 16% of the scattering of those that carry the heat.", "Half of the heat is carried by phonons below 29 cm⁻¹, and nine tenths below 81, in a spectrum that reaches 277 and whose widest gap runs from 181 to 258. Half is carried by free paths of over 10 nm, in modes that hold 1.1% of the heat capacity. Half is carried by phonons that are faster than 1.6 km/s, and half by those that live longer than 6.3 ps. These medians follow whichever modes still carry the heat, so more scattering can raise them. Those figures are of the mean over directions. In the worst one, half of the heat is carried by modes that hold 0.48% of the heat capacity, and the carriers' velocities have a median component that way of 1.1 km/s, and their lifetimes a median of 6.4 ps. In the best, those are 0.84%, 1.4 km/s and 5.3 ps.", "By frequency, in steps of 20 cm⁻¹ from zero, the shares of the heat are 30, 36, 15, 9, 5 and 1%, with 4% above 120. By branch, counted from the lowest at each wavevector, the first 6 carry 25, 23, 23, 4, 3 and 2%, and the other 24 together 21%.", "These are the 8 modes with the largest shares of the heat on this mesh of 945 wavevectors, each with its number of equivalent wavevectors, its frequency, speed and lifetime, and their joint share: branch 3 at q = (0, 1/15, 0), ×2, 19 cm⁻¹, 3.9 km/s, 42 ps, 5.2%; branch 3 at q = (1/9, 1/15, 0), ×4, 24 cm⁻¹, 3.4 km/s, 21 ps, 3.5%; branch 2 at q = (1/9, 0, 0), ×2, 10 cm⁻¹, 1.9 km/s, 100 ps, 3.0%; branch 1 at q = (0, 1/15, 0), ×2, 10 cm⁻¹, 2.0 km/s, 64 ps, 2.1%; branch 3 at q = (0, 0, 1/7), ×2, 16 cm⁻¹, 2.9 km/s, 26 ps, 1.9%; branch 2 at q = (0, 1/15, 1/7), ×4, 14 cm⁻¹, 1.8 km/s, 38 ps, 1.9%; branch 1 at q = (0, 1/15, 1/7), ×4, 12 cm⁻¹, 1.9 km/s, 29 ps, 1.5%; branch 3 at q = (1/9, 0, −1/7), ×2, 16 cm⁻¹, 2.6 km/s, 24 ps, 1.4%. The modes nearest Γ also stand for the longer waves that the mesh misses, so their shares, and those of the lowest frequencies, depend on the mesh. The four-phonon rates are sampled at random, so the lifetime and share of a mode that is scattered mostly that way can be far off.", "It would be 18% higher without four-phonon scattering, the same with one isotope of each element, and 1% lower by relaxation times, which treat every collision as resisting the flow. Tunnelling between modes gives 17% of it, or 0.12 W/(m K), which is left out of the shares of the heat above. Our own correction for the longest sound waves, which phono3py's mesh samples poorly, gives 11% of the conductivity. In grains of 100 nm, whose walls scatter every phonon, it is 0.61 W/(m K), or 82% as much. That includes 0.12 W/(m K) of tunnelling, which was calculated again with the walls' scattering added to the modes' widths. Of the heat in those grains, tunnelling aside, half is carried below 35 cm⁻¹ and nine tenths below 87, and the lowest three branches carry 63%. With tunnelling, the conductivity within such a grain is 0.43 W/(m K) along a, 0.98 along b and 0.41 along c. Tunnelling isn't calculated again for the mean values without four-phonon scattering and with one isotope of each element, but is held at 0.12 W/(m K).", "By the fitted force constants, the lowest optical mode at Γ is 36 cm⁻¹, moving the atoms mostly along c, with 56% of its kinetic energy on Bi, 25% on Sr (14% on Sr2 and 11% on Sr1) and 17% on As; and the lowest mode of the waves that double the cell, at q = (1/2, 0, 0), is 20 cm⁻¹, moving the atoms mostly along c, with 52% of its kinetic energy on Bi, 31% on Sr (16% on Sr1 and 14% on Sr2) and 16% on As. Under 40 cm⁻¹ the fit can be off by tens of cm⁻¹, and can hide a weak instability. A mode can be low because its atoms are heavy, so these shares needn't show which atom is held most loosely.", "At 600 K its phonons are strongly damped. Heat then also shifts their frequencies, which is left out, and can change the value by a third or more.", "A separate calculation of its harmonic spectrum, by frozen waves, found no imaginary mode at its own wavevectors."]}, "run_times": {"this_property": ["Drawing of randomly displaced supercells: 1 s on 4 vCPUs (Intel Xeon).", "r²SCAN+rVV10 single point, 146 runs: from 5 s (30 atoms, 2×2×2 k-mesh) to 33 s (50 atoms, 9 k-points) on 16 vCPUs (AMD EPYC), summing to 34 min.", "r²SCAN DFPT permittivity and Born charges with their ground state (10 atoms, 120 k-points, further k-points of its own for the field's response): 2.1 min on 16 vCPUs (AMD EPYC).", "phono3py and FourPhonon, phonon Boltzmann transport with three-phonon scattering and randomly sampled four-phonon processes, after a fit of force constants to given forces (10 atoms, 945 three-phonon q-points): 5.3 min on 16 vCPUs (Intel Xeon).", "Together these used 11 vCPU-hours."]}}